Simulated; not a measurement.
{"formula": "Ba2PtIrO6", "space_group": "C2/m", "property": "band gap", "method": {"name": "HSE06, without phonons or spin–orbit coupling", "program": "dft", "known_error": "In our one test on a magnet of a 4d or 5d metal HSE06's gap was about 2 eV wider than the measured one, and in 44 magnetic insulators of 3d metals it missed by 0.7 eV on average."}, "notes": ["Whether the gap is direct is judged in the zone of the magnetic cell, which is twice as large as the crystal's primitive cell and folds its bands.", "HSE06 with spin–orbit coupling isn't set up here for magnets.", "Spin–orbit coupling, which is left out, may change this gap.", "The remaining notes are on the crystal's structure and ground state.", "The ground state's two gaps alone don't show whether spin–orbit coupling has inverted the bands.", "The magnetic orders were compared without spin–orbit coupling, which is strong on Ir, and can change which is lowest.", "r²SCAN can choose the wrong magnetic order, or give one to a crystal that really has none."], "caution": "Some of these results are doubtful; see the notes after them.", "structure": {"cell": {"a": 11.151, "b": 5.462, "c": 5.115, "beta": 108.01}, "sites": [["Ba", "4i", 0.2276, 0, 0.7158], ["Pt", "2a", 0, 0, 0], ["Ir", "2d", 0, 0.5, 0.5], ["O", "4i", 0.3319, 0, 0.254], ["O", "8j", 0.0631, 0.2489, 0.296]], "relaxed_in": "r²SCAN", "starting_structure": "a calculated one from the Alexandria database"}, "values": {"band_gap_eV": 1.07, "gap_type": "indirect", "least_direct_gap_eV": 1.11, "band_gap_with_spin_orbit_eV": null}, "ground_state": {"method": "r²SCAN", "program": "dft", "energy_above_hull_meV_per_atom": 51, "band_gap_eV": 0.26, "band_gap_with_spin_orbit_eV": 0.11, "magnetic_order": "antiferromagnetic"}, "notes_on_the_results": {"notes": ["HSE06 can hold up moments and open a false gap in a compound of a 4d or 5d metal that is really a metal, as many ruthenates and molybdates are.", "The remaining notes are on the crystal's structure and ground state.", "The crystal's relaxation began in space group I4/m with 10 atoms in the primitive cell, and didn't keep that symmetry."]}, "run_times": {"this_property": ["HSE06 single point with band energies (20 atoms, 24 k-points, bands at 9 k-points, spin-polarised): 1.8 min on 16 vCPUs (Intel Xeon).", "PBEsol+U single point (20 atoms, 15 k-points, spin-polarised): 14 s on 4 vCPUs (Intel Xeon).", "PBEsol+U single point, 5 runs (20 atoms, 15 k-points, spin-polarised): 6 to 10 s each on 16 vCPUs (Intel Xeon), summing to 36 s.", "PBEsol+U search for the lowest filling of the orbitals (20 atoms, 15 k-points, spin-polarised, light settings): 23 s on 4 vCPUs (Intel Xeon).", "HSE06 single point with band energies (20 atoms, 24 k-points, bands at 9 k-points, spin-polarised): 11 min on 16 vCPUs (Intel Xeon).", "Together these used 3.6 vCPU-hours."]}}